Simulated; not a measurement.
{"film": "amorphous Ta₃N₅", "guest": "Al", "charge": "+3", "method": "Plane-wave PAW DFT in our DFT code, at Γ, in fixed periodic cells with one added atom of the guest. Many starts were proposed by a learned potential, and r²SCAN found every structure here, with a cutoff of 330 eV, coarse grids and a held total spin. Energies are single points at those structures, with a free spin and the program's search for lower electronic states, in r²SCAN, r²SCAN+rVV10 and PBEsol at 570 eV, and in HSE06 and DD-PBE0 at 510 eV. (The cutoffs are smooth, and the program's warnings quote their upper ends, 10% higher.) Another method may prefer another site, spin or path than r²SCAN's. DD-PBE0 is PBE0 with 1/ε∞ of exact exchange, here 0.11. A full shell with a wide gap was tested for a magnetic state only in r²SCAN. There is no spin–orbit coupling, and no thermal or zero-point term. A cell's highest filled and lowest empty Kohn–Sham levels are given where they lie at the guest, shifted for its images, which can put them outside the gap.", "cells": "The film is modelled by 5 periodic cells, with no surface, which were chosen from 8 for a low energy and a wide gap. They were quenched from the melt, with springs to keep hot anions from pairing: 3 by the learned potential NEP89, under 1 GPa, at a median of about 40 K/ps and 2 by the learned potential PET-MAD-S 1.6 at a median of about 300 K/ps. The learned potential PET-MAD-S 1.6 then annealed each briefly and kept whichever of 230 or more local disturbances lowered it, and r²SCAN+rVV10 relaxed it to zero stress. This record uses 2 of them.", "check_against_measurements": "This film and charge haven't been checked. In the method's main check, which it missed, singly charged ions' barriers in SiO₂ and As₂Se₃ were about a quarter too low. Six looser comparisons were from 56% too low to 31% too high, and four disputed or doubtful measurements were missed by factors of 2 to 9.", "known_errors": "Cells' barriers scatter by a median 21% of their mean. A missed chain leaves a barrier too high, and a missed site too low. Searched twice as hard from another seed, 11 barriers under 2.8 eV moved by a mean of 7% (37% at worst). Higher ones are usually too high: 11 moved by a mean of 12% (39% at worst), mostly downwards. The RPA, at r²SCAN's structures, differed from 113 full shells' barriers by a mean of 4%, and VASP's r²SCAN from 14 barriers by 1%. In cells four times as large, 9 barriers at charge +1 moved by a mean of 1.4%, and 3 other saddles weren't found again. Real films have rarer and deeper traps, and other defects, than a few small cells do.", "film_alone": {"atoms_in_a_cell": {"N": 70, "Ta": 42}, "density_g_per_cm3": 10.28, "r²SCAN_permittivity_at_Γ_as_a_median_of_three_cells": {"static": 42.15, "optical": 8.98}, "gap_at_Γ_eV": {"r²SCAN": 1.71, "r²SCAN+rVV10": 1.7, "PBEsol": 1.41, "HSE06": 2.33, "DD-PBE0": 2.14}}, "definitions": "A cell's barrier is the highest top on the lowest chain of hops found that takes the guest from its lowest site to a site at least 10 Å away, and counts from the lowest site. The search, in r²SCAN, pulled the guest from the low sites in many directions, ran elastic bands between some of them, converged the saddles that mattered, and relaxed to both sides of each. The other methods were run only at the first site and r²SCAN's one or two highest tops, so they can miss their own highest. It's that atom's own barrier, with no field and no other defect. The charge is the whole cell's, and the barrier has no correction for its images. The film's strain energy is that of its atoms as they stand, with the guest taken away, over the untouched film. Its lasting change compares the last site with the first, each emptied and relaxed. Two of the film's atoms count as bonded up to 0.33 Å over their covalent radii's sum, unless both are Si, Ge, B or P and they share two or more N, O or C neighbours. A bond is listed as broken or made only if their distance also changes by over 0.5 Å, and a metal's contacts with metals, Si or Ge aren't listed.", "this_charge's_mean_energy_over_the_stablest_at_mid-gap_eV": {"r²SCAN": 0.0, "HSE06": 0.0}, "mean_barrier_eV": {"r²SCAN": 3.31, "r²SCAN+rVV10": 3.34, "PBEsol": 2.85, "HSE06": 3.07, "DD-PBE0": 3.17}, "methods_spread_percent_of_r²SCAN's": 15, "methods_agree_on_the_cells'_order": false, "rates": {"about": "log₁₀ of the rate a second of such a move, from each method's mean barrier, with an assumed prefactor of 10¹³ a second, no field, and the film and the charge unchanged. An error of 0.2 eV is 1.5 powers of ten at 400 °C.", "100 °C": {"r²SCAN": -31.7, "r²SCAN+rVV10": -32.1, "PBEsol": -25.5, "HSE06": -28.5, "DD-PBE0": -29.8, "r²SCAN's_slowest_and_fastest_cells": [-32.5, -31.1]}, "400 °C": {"r²SCAN": -11.8, "r²SCAN+rVV10": -12.0, "PBEsol": -8.3, "HSE06": -10.0, "DD-PBE0": -10.7, "r²SCAN's_slowest_and_fastest_cells": [-12.2, -11.4]}}, "by_cell": {"cell 1": {"search": "13 paths that a learned potential proposed, 187 pulls and 12 bands met 140 sites and 56 converged saddles, in 11,415 force calls, of which the last 4,807 gained little or nothing.", "barrier_eV": {"r²SCAN": 3.37, "r²SCAN+rVV10": 3.43, "PBEsol": 2.94, "HSE06": 3.04, "DD-PBE0": 3.27, "RPA on r²SCAN's orbitals, at Γ only, with a screening cutoff of 400 eV": 3.21}, "r²SCAN": {"lowest_site": {"film's_bonds_changed": "none", "neighbours_Å": "N 1.91, N 1.97, N 1.99, N 2.01", "guest's_Bader_charge_e": 2.5, "cell's_moment_μB": 0, "film's_strain_energy_eV": 3.43, "atoms_within_3.6_Å_of_the_guest_xyz": "N 1.48 -0.22 -1.19; N -1.51 0.80 -0.99; N -0.43 -1.55 1.17; N 0.88 1.70 0.63; Ta 2.41 1.72 -0.94; N -2.63 0.20 1.67; Ta -3.16 -0.02 -0.17; N -2.68 -1.70 -0.98; Ta -1.30 2.18 -2.30; Ta -1.48 -1.17 2.86; N 2.18 -0.11 2.67; Ta 2.63 -1.89 -1.24; Ta 0.01 3.50 0.65; N 0.67 1.94 -2.95"}, "highest_top": {"distance_from_the_lowest_site_Å": 6.5, "film's_bonds_changed_since_then": {"made": {"Ta–N": 1}}, "neighbours_Å": "N 1.78, N 1.81, N 1.81, N 2.42", "guest's_Bader_charge_e": 2.46, "cell's_moment_μB": 0, "film's_strain_energy_eV": 3.88, "atoms_within_3.6_Å_of_the_guest_xyz": "N 1.11 -0.52 -1.29; N -1.64 -0.44 0.64; N 0.60 0.85 1.49; N 1.16 1.87 -1.02; Ta -1.39 1.47 1.69; Ta 2.44 0.90 0.52; N -1.58 1.10 -1.87; Ta 0.25 0.88 -2.61; Ta -1.12 -2.59 0.56; N 0.32 -2.21 1.82; Ta -2.69 -0.36 -1.25; N -1.84 -2.15 -1.27; N -1.48 2.83 0.36; N 2.87 -1.18 0.98; N 0.42 -3.39 -0.56; Ta 1.00 -2.24 -2.46; Ta 1.93 -2.92 0.78"}, "hops": [{"top_eV": 1.84, "neighbours_at_the_top_Å": "N 1.74, N 1.84, N 1.93, N 2.48", "next_site_eV": 0.99, "neighbours_there_Å": "N 1.77, N 1.88, N 1.92, N 2.02", "guest_moves_Å": 3.7, "film's_largest_move_Å": 0.7, "lesser_sites_passed": 4}, {"top_eV": 2.25, "neighbours_at_the_top_Å": "N 1.75, N 1.78, N 1.85, N 2.48", "next_site_eV": 1.84, "neighbours_there_Å": "N 1.82, N 1.84, N 1.97, N 2.00, N 2.15", "guest_moves_Å": 1.8, "film's_largest_move_Å": 0.5}, {"top_eV": 3.37, "neighbours_at_the_top_Å": "N 1.78, N 1.81, N 1.81, N 2.42", "next_site_eV": 2.04, "neighbours_there_Å": "N 1.78, N 1.84, N 1.91, N 2.00, N 2.09", "guest_moves_Å": 4.1, "film's_largest_move_Å": 0.6, "lesser_sites_passed": 3}, {"top_eV": 3.16, "neighbours_at_the_top_Å": "N 1.75, N 1.93, N 1.96, N 2.10, N 2.28", "next_site_eV": 1.22, "neighbours_there_Å": "N 1.81, N 1.81, N 1.88, N 1.91", "guest_moves_Å": 2.9, "film's_largest_move_Å": 2.1, "lesser_sites_passed": 3}, {"top_eV": 1.68, "neighbours_at_the_top_Å": "N 1.79, N 1.80, N 1.84, N 2.45, N 2.48", "next_site_eV": 0.99, "neighbours_there_Å": "N 1.80, N 1.82, N 1.86, N 1.90", "guest_moves_Å": 1.1, "film's_largest_move_Å": 0.9, "lesser_sites_passed": 1}, {"top_eV": 2.04, "neighbours_at_the_top_Å": "N 1.81, N 1.85, N 1.96, N 2.23, N 2.29, Ta 2.62", "next_site_eV": 1.95, "neighbours_there_Å": "N 1.82, N 1.91, N 2.00, N 2.06, N 2.06, Ta 2.58", "guest_moves_Å": 1.2, "film's_largest_move_Å": 0.3}], "film's_bonds_changed_at_the_end": {"broken": {"Ta–N": 5}, "made": {"Ta–N": 8}}, "lasting_change_in_the_film_eV": 0.79}}, "cell 2": {"search": "6 paths that a learned potential proposed, 282 pulls and 17 bands met 118 sites and 36 converged saddles, in 13,768 force calls, of which the last 5,516 gained little or nothing.", "barrier_eV": {"r²SCAN": 3.26, "r²SCAN+rVV10": 3.26, "PBEsol": 2.77, "HSE06": 3.1, "DD-PBE0": 3.08}, "r²SCAN": {"lowest_site": {"film's_bonds_changed": {"broken": {"Ta–N": 5}, "made": {"Ta–N": 4}}, "neighbours_Å": "N 1.88, N 1.89, N 1.97, N 2.01, N 2.08", "guest's_Bader_charge_e": 2.53, "cell's_moment_μB": 0, "film's_strain_energy_eV": 3.89, "atoms_within_3.6_Å_of_the_guest_xyz": "N 1.64 -0.78 -0.49; N -1.67 0.52 -0.73; N 0.29 0.92 1.71; N -0.83 -1.84 -0.01; N 0.75 1.53 -1.19; N 0.88 -1.98 2.04; Ta 2.51 0.67 -1.49; Ta -1.30 2.04 -2.01; Ta 1.87 -2.55 0.22; Ta 2.01 2.02 1.39; Ta -2.84 -1.47 -0.26; Ta 0.83 -0.41 3.28; Ta -3.09 1.48 0.58; Ta -0.89 -3.02 1.48; N -2.77 0.44 2.22"}, "highest_top": {"distance_from_the_lowest_site_Å": 3.6, "film's_bonds_changed_since_then": {"broken": {"Ta–N": 6}, "made": {"Ta–N": 10}}, "neighbours_Å": "N 1.80, N 1.84, N 1.97, N 2.01, N 2.33", "guest's_Bader_charge_e": 2.49, "cell's_moment_μB": 0, "film's_strain_energy_eV": 4.88, "atoms_within_3.6_Å_of_the_guest_xyz": "N -0.28 1.02 -1.46; N -0.52 -0.45 1.71; N 1.93 -0.13 0.38; N 0.09 -1.95 -0.48; N -0.41 2.05 1.03; Ta 1.15 -1.58 1.67; Ta 2.27 0.29 -1.62; Ta -1.72 2.20 -0.32; Ta -0.10 1.44 2.81; N -2.38 -2.00 0.59; Ta -1.75 -2.41 -1.36; N -3.09 0.99 0.61; Ta -2.69 -0.50 1.92; N -1.38 -1.17 -2.84; N 1.71 -1.27 -2.64; Ta -1.11 0.76 -3.25; N 1.78 -0.48 3.09"}, "hops": [{"top_eV": 2.45, "neighbours_at_the_top_Å": "N 1.82, N 1.85, N 1.90, N 2.26", "next_site_eV": 1.09, "neighbours_there_Å": "N 1.90, N 1.97, N 1.98, N 1.99, N 2.02, N 2.16", "guest_moves_Å": 2.7, "film's_largest_move_Å": 1.1, "lesser_sites_passed": 3}, {"top_eV": 3.26, "neighbours_at_the_top_Å": "N 1.80, N 1.84, N 1.97, N 2.01, N 2.33", "next_site_eV": 0.48, "neighbours_there_Å": "N 1.87, N 1.92, N 1.92, N 2.01, N 2.20", "guest_moves_Å": 4.0, "film's_largest_move_Å": 1.5, "lesser_sites_passed": 7}, {"top_eV": 1.35, "neighbours_at_the_top_Å": "N 1.89, N 1.92, N 1.93, N 2.25, N 2.47", "next_site_eV": 0.19, "neighbours_there_Å": "N 1.92, N 1.93, N 1.97, N 1.98, N 2.16", "guest_moves_Å": 2.0, "film's_largest_move_Å": 1.0, "lesser_sites_passed": 1}, {"top_eV": 2.4, "neighbours_at_the_top_Å": "N 1.85, N 2.00, N 2.06, N 2.52", "next_site_eV": 1.48, "neighbours_there_Å": "N 1.87, N 1.87, N 1.97, N 2.05", "guest_moves_Å": 2.2, "film's_largest_move_Å": 0.7}, {"top_eV": 2.54, "top_is": "the highest point of a pull or a band, as no saddle converged", "neighbours_at_the_top_Å": "N 1.75, N 1.84, N 1.86", "next_site_eV": 1.84, "neighbours_there_Å": "N 1.82, N 1.90, N 1.94, N 2.01, N 2.26", "guest_moves_Å": 2.3, "film's_largest_move_Å": 0.8}, {"top_eV": 2.17, "neighbours_at_the_top_Å": "N 1.84, N 1.90, N 1.92, N 1.96", "next_site_eV": 0.68, "neighbours_there_Å": "N 1.82, N 1.87, N 1.89, N 1.90", "guest_moves_Å": 1.8, "film's_largest_move_Å": 1.5, "lesser_sites_passed": 2}], "film's_bonds_changed_at_the_end": {"broken": {"Ta–N": 8}, "made": {"Ta–N": 11}}, "lasting_change_in_the_film_eV": 0.34}}}, "doubts": ["Some of these results are doubtful; see the notes after them."], "notes_on_the_results": {"doubts": ["In cell 1 the guest leaves the film damaged, so a lower way probably exists, which may be a collective one.", "In cell 1 a clearly lower chain goes 9.5 Å, so the barrier depends much on the distance that is asked."]}, "run_times": ["further relaxations at one charge, in r²SCAN at the searches' cutoff, in our DFT code, 2 runs (113 atoms): 1,998 to 2,734 s each on 8 vCPUs (AMD EPYC).", "a stretch of the search for hops, in r²SCAN at the searches' cutoff, in our DFT code, 11 runs (113 atoms): 1,588 to 7,679 s each on 8 vCPUs (AMD EPYC, Intel Xeon).", "searches for saddles and their ends with a learned potential, and not DFT, 4 runs (113 atoms): 422 to 603 s each on one shared H100.", "saddles from proposed paths, in r²SCAN at the searches' cutoff, in our DFT code, 2 runs (113 atoms): 3,684 to 13,656 s each on 8 vCPUs (AMD EPYC).", "bands that could complete a lower chain, in r²SCAN at the searches' cutoff, in our DFT code, 2 runs (113 atoms): 42 to 46 s each on one H100.", "single points in r²SCAN, with the search for lower states, in our DFT code, 8 runs (112 to 113 atoms): 138 to 907 s each on 8 vCPUs (AMD EPYC, Intel Xeon).", "single points in r²SCAN, then r²SCAN+rVV10, then PBEsol, with the search for lower states, in our DFT code, 4 runs (113 atoms): 145 to 233 s each on 8 vCPUs (AMD EPYC).", "single points in HSE06, then DD-PBE0, with the search for lower states, in our DFT code, 2 runs (113 atoms): 17 s each on one H200.", "relaxations of the film with the guest taken out, in r²SCAN at the searches' cutoff, in our DFT code, 2 runs (112 atoms): 262 to 342 s each on 4 vCPUs (AMD EPYC, Intel Xeon).", "single point with r²SCAN, then the RPA, in our DFT code, 2 runs (113 atoms): 45 s each on one H200.", "single points in HSE06, then DD-PBE0, with the search for lower states, in our DFT code, 2 runs (113 atoms): 2,270 to 2,271 s each on 16 vCPUs (Intel Xeon)."]}